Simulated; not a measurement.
{"formula": "CsNaOs2O8", "space_group": "P-3m1", "property": "magnetic ground state among collinear orders", "method": {"name": "r²SCAN", "program": "dft", "known_error": "On insulators without a U in our tests, it told rightly whether a magnet has a net moment or is an antiferromagnet in 124 of 135, missed measured ordered moments by 0.4 μB on average, and gave an order to 9 of 22 that really have none. Its competing phases and elements may have used any of our builds. Put on one zero, their energies agreed within 0.13 meV per atom in nine of ten, but about one magnetic run in fifty ended in another state."}, "notes": ["The moments are spins alone, and a site's is that within a sphere whose radius is about 0.4 of its atom's shortest bond. That holds only a third to three quarters of a 4d or 5d ion's spin.", "A label such as O1 counts that element's sites, in the structure's order.", "The values with spin–orbit coupling rest on a further run, with no atom moved and the spins started along c. All the others leave it out.", "The magnetic orders were compared without spin–orbit coupling, which is strong on Os, and can change which is lowest."], "caution": "Some of these results are doubtful; see the notes after them.", "values": {"magnetic_order": "antiferromagnetic", "kind_of_order_is_decided_in_this_method": false, "net_moment_μB_per_formula_unit": 0.0, "site_moments_μB": {"Os": [0.31, -0.31], "O1": [0.11, -0.11], "O2": [0.09, -0.09]}, "with_spin_orbit": {"sizes_of_spin_moments_μB": {"Os": 0.3}}, "without_it_on_the_same_k_points": {"sizes_of_spin_moments_μB": {"Os": 0.31}}, "list_of_orders": [{"order": "the ground state's order (spins opposed in 2/3 of the Os–Os pairs at 5.33 Å and 1/3 at 5.36 Å)", "energy_meV_per_magnetic_atom": -1.7}, {"order": "spins opposed in 1/3 of the Os–Os pairs at 5.33 Å and 1/3 at 5.36 Å", "energy_meV_per_magnetic_atom": -1.2}, {"order": "spins opposed in 2/3 of the Os–Os pairs at 5.33 Å and 2/3 at 5.36 Å", "energy_meV_per_magnetic_atom": -0.4}, {"order": "spins opposed in 1/3 of the Os–Os pairs at 5.33 Å and 2/3 at 5.36 Å", "energy_meV_per_magnetic_atom": 0.0}, {"order": "parallel spins", "energy_meV_per_magnetic_atom": 0}, {"order": "spins opposed in all of the Os–Os pairs at 5.33 Å and none at 5.36 Å", "energy_meV_per_magnetic_atom": 7.3}]}, "structure": {"cell": {"a": 6.025, "c": 8.108}, "sites": [["Cs", "1a", 0, 0, 0], ["Na", "1b", 0, 0, 0.5], ["Os", "2d", "1/3", "2/3", 0.2513], ["O", "2d", "1/3", "2/3", 0.0362], ["O", "6i", 0.175, 0.825, 0.3182]], "relaxed_in": "r²SCAN", "starting_structure": "a calculated one from the Alexandria database"}, "ground_state": {"method": "r²SCAN", "program": "dft", "energy_above_hull_meV_per_atom": 35}, "notes_on_the_results": {"notes": ["By their coarse meshes of k-points, the list's energies can be several meV off.", "The magnetic order is undecided, since the lowest states are too close to rank with confidence. One of them has a net moment of 2.0 μB per formula unit, and the values are for another. Spins are opposed in 2/3 of the Os–Os pairs at 5.33 Å and in 1/3 at 5.36 Å.", "This is the lowest state found from 11 collinear starts. The list's distances and energies, per Os, are from rougher runs with fewer k-points, on the structure to which parallel spins first relaxed. With the two compared states relaxed and with the full k-points, this state lies 0.6 meV per Os below parallel spins. The list leaves out further states, from +5.3 up.", "The starting structure's symmetry leaves electrons in a partly filled degenerate level, which this order's lower symmetry splits. Parallel spins weren't found with the same distortion, so the small difference between the two may hold more than a coupling of the spins.", "In its magnetic order, a distortion strains the crystal by up to 1.0% and shifts atoms by up to 0.08 Å, which is averaged out in the structure that is given.", "Without a U, the gap in r²SCAN of a compound with moments on an open d shell can be several times too narrow."]}}